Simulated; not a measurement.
{"fragment": "RhCl(PF3)", "formula": "RhPClF3", "covered_by": "Cl*, 6 in the cell, or 6.0 a nm²", "face": "Rh(111)", "about": "Part of a network of reactions for the thermal atomic layer deposition of Rh on itself. The slab was cut from the crystal at rev-vdW-DF2's lattice (a = 3.811 Å), and is 6.6 Å thick, with its lowest 50% of atoms held. In rev-vdW-DF2's tests of this slab with Cl, CO and an adatom, a finer k-mesh than the energies' moved an energy of adsorption by up to 0.01 eV (0.6%), a wider cell (where the site was the same) by 0.04 eV (2.1%), and more held layers by 0.06 eV (3.0%), where the percentages are of those energies' mean size. The clean slab has no moment in rev-vdW-DF2, but r²SCAN+rVV10 has a magnetic state that is 3 meV an atom lower, which isn't used.", "method": "Plane-wave PAW DFT in our DFT code. rev-vdW-DF2 made the structures and vibrations, from starts that learned potentials proposed, and r²SCAN+rVV10, optB88-vdW and RPBE are single points on those structures. optB88-vdW is close kin to rev-vdW-DF2, so their agreement shows little. RPBE has no dispersion, so it binds large fragments too weakly, to the slab and to each other. A star marks what is adsorbed. Energies are electronic, with no zero-point energy unless they say so. PET-MAD ran with D3 dispersion. The slab is Rh64, with its lowest 32 atoms held, in a cell of 1.01 nm² by 25 Å, with a dipole correction. Its k-mesh is 2×2 shifted for structures and 3×3 shifted for energies, which are extrapolated from a Gaussian smearing of 0.2 eV. Each energy had a search for lower electronic states. rev-vdW-DF2's also tested for a magnet, and the other methods have spin only where it found one. In a bond or a structure the slab's atoms are marked (s) and the layer's (l), and z is from the slab's highest atom under the layer alone. Atoms count as bonded within 1.22 times the sum of their covalent radii plus 0.1 Å, and hollows of different stacking aren't told apart. Wavenumbers are with the slab held still, so by the reduced mass the stretch of a bond to one of its atoms is too low, by up to about half where that atom is much the lighter. The layer is held still too, so the stretch of a heavy atom's bond to one of its light atoms can be several times too low. The layer's copies are spectators, and whatever the equation names is added to them. Every structure has that same count, which stay whole on the slab but are arranged anew, and its energy is taken against the layer alone, as its own search arranged it, which needn't be the lowest way. What is added can squeeze the spectators into the rest of a small cell, which can cost more than on a wide face at this coverage. Only a metal atom that is added, bare or in a complex, may bond to spectators, and not if one of its ligands is their like. Any other bond to one counts as another species, and so as another step. Whether such a layer would form, or last at a process's temperature, isn't tested here.", "the_layer_alone_in_rev-vdW-DF2": {"copies_by_their_bonds": {"Cl to 3 Rh": 4, "Cl to 2 Rh": 2}}, "known_errors": ["Against 9 binding energies of H, O and small molecules on Ru, Rh and Ir, derived from measurements, the mean absolute error was 0.33 eV (29% of the mean size) in rev-vdW-DF2, 0.49 (43%) in r²SCAN+rVV10, 0.33 (29%) in optB88-vdW and 0.29 (25%) in RPBE. In rev-vdW-DF2, all of them were too strong. RPBE's error is mostly that of NH₃ and two alkanes, which it binds too weakly or not at all. In rev-vdW-DF2, 7 differences between them of over 0.2 eV (0.61 on average) were 25% off, and 100% had the right sign. So rev-vdW-DF2 missed our pass mark (0.2 eV and 25%, with differences under 50% off and 85% right in sign). Trends between faces are barely tested. No measured case had a halogen, a precursor or a large ligand, or was on Mo or a compound.", "In all 26 whole reactions that were checked against tabulated enthalpies (of metal halides, carbonyls and RuO₄), all four methods put the way from the gaseous precursor to the film too far uphill, by a mean 1.6 to 1.9 eV a molecule (47% to 57% of the mean size). Their spread doesn't show this error, and how it's shared among the steps is unknown.", "That check is of clean faces. Among spectators only two values were checked, water's binding among O on Ru and CO's barrier to burning among O on Rh (with 0.44 of a layer, against the measured 0.5), and the mean absolute error was 0.18 eV (20% of the mean size) in rev-vdW-DF2, 0.33 (37%) in r²SCAN+rVV10, 0.18 (21%) in optB88-vdW and 0.27 (30%) in RPBE. These are too few for a pass.", "A lower arrangement may exist. A fragment that is no step's reactant has seldom had such a start.", "Of 161 random states and tops on covered faces, a search twice as long from another seed found one lower by over 0.1 eV for 29 (18%), by 1.12 eV at most, and only a higher one for 25. It found one for 1 of the 2 that had none.", "In 14 random cases with no spin in the narrower cells, VASP's r²SCAN+rVV10 gave the saddles' heights over their two ends within 0.008 eV of this program's on average (1.0% of their mean size), and 0.04 eV at worst."], "search": "The learned potential PET-MAD relaxed 56 starts, and then 32 changes to the lowest. Some were set aside, as it bonded to a spectator (39 starts). Another learned potential relaxed the lowest again. DFT relaxed 5 of the proposed structures.", "reaction": "Rh(solid) + HCl(g) + 3 HF(g) + PH3(g) → RhCl(PF3)* + 3.5 H2(g)", "its_energy_eV": {"covered": {"rev-vdW-DF2": -1.76, "r²SCAN+rVV10": -2.26, "optB88-vdW": -2.1, "RPBE": 0.05, "range": "2.31 eV, 150% of their mean size (0.50 eV without RPBE)", "signs": "differ, but only by RPBE's"}, "clean": {"rev-vdW-DF2": -3.21, "r²SCAN+rVV10": -3.85, "optB88-vdW": -3.43, "RPBE": -1.84}}, "rise_from_the_clean_face_eV": {"rev-vdW-DF2": 1.44, "r²SCAN+rVV10": 1.6, "optB88-vdW": 1.34, "RPBE": 1.89, "range": "0.55 eV, 35% of their mean size (0.26 eV without RPBE)", "signs": "agree"}, "in_rev-vdW-DF2": {"bonded": "Rh to 3 Rh; Cl to 1 Rh; P to 1 Rh", "bonded_on_the_clean_face": "Rh to 3 Rh; Cl to 1 Rh; P to 1 Rh", "bonds_to_the_slab_Å": {"Rh1–Rh(s)": [2.44, 2.55, 2.74], "Cl2–Rh(s)": [2.4], "P4–Rh(s)": [2.27]}, "own_bonds_Å": {"Rh1–Cl2": 2.34, "Rh1–P4": 2.33, "F3–P4": 1.59, "P4–F5": 1.61, "P4–F6": 1.59}, "bader_charge_e": -0.14, "bader_charges_e": {"Rh1": 0.26, "Cl2": -0.38, "F3": -0.79, "P4": 2.34, "F5": -0.78, "F6": -0.8}, "work_function_eV": {"the_layer_alone": 5.45, "with_it": 5.86}, "wavenumbers_cm-1": "60 71 87 95 117 135 147 185 199 208 225 280 314 387 493 741 770 794", "to_the_nearest_spectators_Å": ["F6–Cl(l) 2.87", "Rh1–Cl(l) 2.94", "F6–Cl(l) 3.06"], "structure_Å": "Rh1 0.00 0.00 2.01; Cl2 -2.03 1.10 2.41; F3 1.08 -2.25 3.51; P4 1.89 -1.23 2.61; F5 2.16 -0.05 3.67; F6 3.30 -1.91 2.93; Rh(s) -0.89 -1.27 -0.01; Rh(s) 1.80 -1.21 0.34; Rh(s) 0.50 1.16 -0.08; Rh(s) -2.24 1.12 0.02; Cl(l) 5.94 -1.98 1.79; Cl(l) -1.62 -2.44 1.99; Cl(l) 3.91 -4.75 1.94"}, "doubts": ["Some of these results are doubtful; see the notes after them."], "notes_on_the_results": {"doubts": ["In rev-vdW-DF2 2 of 5 starts of RhCl(PF3)* didn't stay as they were. The lowest of those bonded to a spectator, or changed or pushed off one, 0.99 eV below the given state, which may be short-lived."]}, "run_times": ["a search for a fragment's layers with the learned potential PET-MAD (80 atoms): 1,320 s on 16 vCPUs (AMD EPYC).", "anneals by molecular dynamics, and relaxations with a learned potential, and not DFT (70 atoms): 82 s on one shared H100.", "relaxations with a learned potential, and not DFT, 2 runs (70 to 76 atoms): 1 to 3 s each on one shared H100.", "rev-vdW-DF2 relaxation of a slab in our DFT code, 10 runs (70 to 76 atoms): 43 to 880 s each on 16 vCPUs (AMD EPYC, Intel Xeon).", "rev-vdW-DF2 single point on a slab in our DFT code, with a search for lower electronic states, 4 runs (70 to 76 atoms): 23 to 1,959 s each on 16 vCPUs (AMD EPYC, Intel Xeon).", "a search for a fragment's poses with the learned potential PET-MAD (70 atoms): 612 s on 16 vCPUs (AMD EPYC).", "a search for a fragment's poses among spectators with the learned potential PET-MAD (76 atoms): 315 s on 16 vCPUs (Intel Xeon).", "r²SCAN+rVV10 single point on a slab in our DFT code, with a search for lower electronic states, 2 runs (70 to 76 atoms): 138 to 361 s each on 16 vCPUs (AMD EPYC, Intel Xeon).", "optB88-vdW single point on a slab in our DFT code, with a search for lower electronic states, 2 runs (70 to 76 atoms): 42 to 63 s each on 16 vCPUs (AMD EPYC).", "RPBE single point on a slab in our DFT code, with a search for lower electronic states, 2 runs (70 to 76 atoms): 34 to 152 s each on 16 vCPUs (AMD EPYC, Intel Xeon).", "rev-vdW-DF2 force constants of an adsorbate by finite differences in our DFT code (76 atoms): 1,496 s on 16 vCPUs (Intel Xeon)."]}